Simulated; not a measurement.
{"formula": "Zr4Zn2N", "space_group": "Fd-3m", "property": "plasma frequency and Fermi velocity", "method": {"name": "r²SCAN", "program": "The DFT code and BoltzTraP2 26.3.1", "known_error": "In our tests on 28 metals, its plasma frequencies missed the measured ones by 13% in the median and were mostly too high, most of all in the magnets Fe and FeSn, at 1.7 and 2.6 times the measured."}, "notes": ["BoltzTraP2 interpolated the bands from 286 irreducible k-points. The sums over the Fermi surface are at 300 K, without spin–orbit coupling. The plasma frequency is Drude's, unscreened. All electrons are taken to have one mean free path λ, which isn't calculated. Correlations that make electrons heavier are left out."], "structure": {"origin_choice": 2, "cell": {"a": 12.442}, "sites": [["Zr", "16c", 0, 0, 0], ["Zr", "48f", 0.4432, 0.125, 0.125], ["Zn", "32e", 0.2132, 0.2132, 0.2132], ["N", "16d", 0.5, 0.5, 0.5]], "relaxed_in": "r²SCAN", "starting_structure": "a calculated one from the Alexandria database"}, "values": {"plasma_frequency_eV": 1.67, "rms_fermi_velocity_1e5_m_per_s": 1.5, "resistivity_times_mean_free_path_1e-16_ohm_m2": 31.9}, "ground_state": {"method": "r²SCAN", "program": "dft", "energy_above_hull_meV_per_atom": 28, "magnetic_order": "none"}, "notes_on_the_results": {"notes": ["On their own k-mesh, these sums have 0.81 states per eV and atom at the Fermi level."]}, "run_times": {"this_property": ["r²SCAN single point with band energies, 9 runs (28 atoms, 5×5×5 k-mesh): from 11 s (bands at 16 k-points) to 99 s (bands at 320 k-points) on 16 vCPUs (AMD EPYC), summing to 7.1 min.", "BoltzTraP2, band interpolation and Boltzmann transport, 5 runs (28 atoms): from 3 s (13 bands, 16 irreducible k-points) to 7 s (14 bands, 286 irreducible k-points) on 4 vCPUs (AMD EPYC), summing to 20 s.", "Together these used 1.9 vCPU-hours."]}}